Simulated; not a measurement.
{"formula": "C14H17F2NO4", "space_group": "P-1", "property": "relaxed structure and formation energy", "method": {"name": "r²SCAN+rVV10", "program": "dft", "known_error": "On molecular and organic crystals with hydrogen in our tests, none with a Hubbard U, it put 14 formation energies 0.1 eV per atom below their measured enthalpies, and made volumes 5% too small, on average. Its competing phases and elements may have used any of our builds. Put on one zero, their energies agreed within 0.13 meV per atom in nine of ten, but about one magnetic run in fifty ended in another state."}, "notes": ["A learned potential took the relaxation's first steps, and DFT finished it. No distortion of lower symmetry was looked for, except any that an order of spins or orbitals brings, so the crystal may be unstable against one.", "The hull is built from a list of measured and predicted phases of these elements, in the same method. Most of those were relaxed by a learned potential and then loosely by DFT, which in a few left the potential's cell as it was.", "The formation energy leaves out zero-point energy, which matters with so much hydrogen.", "The cohesive energy is relative to free atoms, and not to free molecules.", "An organic compound can lie far above the hull and still keep, since its bonds change only over high barriers.", "The groups are judged by their atoms' distances, and leave out bonds to metals.", "A label such as C1 counts that element's sites, in the structure's order.", "The formation energy is relative to graphite, H₂ molecules, O₂ molecules, N₂ molecules and F₂ molecules.", "Our list of phases has no other structure of this formula, so none was compared.", "In a crystal of molecules, the gap in r²SCAN+rVV10 was typically 35 to 45% narrower than by G₀W₀ in our tests."], "values": {"formation_energy_eV_per_atom": -0.388, "energy_above_hull_meV_per_atom": 232, "cohesive_energy_eV_per_atom": 4.75, "band_gap_eV": 4.16, "gap_is_direct": false, "least_direct_gap_eV": 4.18, "density_g_per_cm3": 1.58, "volume_Å3_per_atom": 8.35, "magnetic_order": "none", "covalent_groups_of_non_metals_per_formula_unit": {"C14H17F2NO4": 1}, "dimensions_of_bonding": 0, "is_polar": false, "nearest_neighbours_Å": {"C–H": 1.08, "C–O": 1.21, "C–C": 1.33, "C–F": 1.35, "C–N": 1.38}, "neighbours": {"C1": "2 O at 1.21 and 1.34 Å and 1 N at 1.38 Å", "C2": "3 H at 1.09 Å and 1 O at 1.44 Å", "C3": "1 H at 1.08 Å, 1 C at 1.33 Å and 1 N at 1.40 Å (C–C–N 120°)", "C4": "2 C at 1.33 and 1.49 Å and 1 F at 1.35 Å", "C5, C7, C10, C11 and C14": "2 H at 1.09 to 1.10 Å (106 to 107° apart) and 2 C at 1.52 to 1.55 Å (C–C–C 110 to 113°)", "C6": "1 H at 1.08 Å, 1 N at 1.43 Å, 1 O at 1.45 Å and 1 C at 1.52 Å", "C8": "1 H at 1.09 Å and 3 C (1 at 1.49, 1 at 1.51 and 1 at 1.56 Å)", "C9": "2 O at 1.21 and 1.35 Å (116° apart) and 1 C at 1.53 Å", "C12": "4 C at 1.53 to 1.56 Å", "C13": "1 H at 1.09 Å, 1 F at 1.39 Å and 2 C at 1.51 and 1.52 Å", "H1, H2, H3, H4, H5, H6, H7, H8, H9, H10, H11, H12, H13, H14, H15, H16 and H17": "1 C at 1.08 to 1.10 Å", "O1 and O3": "2 C at 1.34 to 1.45 Å (115 to 124° apart)", "O2 and O4": "1 C at 1.21 Å", "N": "3 C (1 at 1.38, 1 at 1.40 and 1 at 1.43 Å)", "F1 and F2": "1 C at 1.35 to 1.39 Å"}, "lowest_mixture_of_other_formulas": [{"formula": "C", "share_of_atoms": 0.342}, {"formula": "H2O", "space_group": "R-3", "share_of_atoms": 0.316, "formation_energy_eV_per_atom": -1.067, "structure_is_from": "the Materials Project"}, {"formula": "NH4HF2", "space_group": "Pmna", "share_of_atoms": 0.21, "formation_energy_eV_per_atom": -1.183, "structure_is_from": "the Materials Project"}, {"formula": "CH4", "space_group": "I-43m", "share_of_atoms": 0.132, "formation_energy_eV_per_atom": -0.258, "structure_is_from": "the Materials Project"}], "energy_above_that_mixture_meV_per_atom": 232}, "structure": {"cell": {"a": 7.858, "b": 8.498, "c": 10.286, "alpha": 90.5, "beta": 107.16, "gamma": 103.98}, "sites": [["C", "2i", 0.0055, 0.4065, 0.2582], ["C", "2i", 0.0256, 0.1972, 0.1189], ["C", "2i", 0.0399, 0.3816, 0.61], ["C", "2i", 0.1502, 0.2974, 0.5838], ["C", "2i", 0.2981, 0.0545, 0.7499], ["C", "2i", 0.3041, 0.5502, 0.7847], ["C", "2i", 0.3272, 0.8468, 0.2701], ["C", "2i", 0.3528, 0.3328, 0.6517], ["C", "2i", 0.3587, 0.3042, 0.8986], ["C", "2i", 0.3569, 0.9632, 0.6497], ["C", "2i", 0.3868, 0.7549, 0.1702], ["C", "2i", 0.4038, 0.2356, 0.7788], ["C", "2i", 0.4201, 0.5122, 0.7001], ["C", "2i", 0.437, 0.0246, 0.2981], ["H", "2i", 0.0709, 0.9037, 0.9513], ["H", "2i", 0.1062, 0.6444, 0.4416], ["H", "2i", 0.113, 0.1526, 0.2061], ["H", "2i", 0.1116, 0.277, 0.068], ["H", "2i", 0.1497, 0.043, 0.7134], ["H", "2i", 0.1793, 0.837, 0.2275], ["H", "2i", 0.278, 0.8362, 0.6352], ["H", "2i", 0.3273, 0.0003, 0.8474], ["H", "2i", 0.3052, 0.6285, 0.1492], ["H", "2i", 0.3213, 0.0104, 0.5492], ["H", "2i", 0.3535, 0.675, 0.8294], ["H", "2i", 0.344, 0.7882, 0.3659], ["H", "2i", 0.3613, 0.8103, 0.0729], ["H", "2i", 0.3957, 0.0889, 0.3715], ["H", "2i", 0.4199, 0.3076, 0.5776], ["H", "2i", 0.4069, 0.085, 0.2034], ["H", "2i", 0.4349, 0.4533, 0.2399], ["O", "2i", 0.0877, 0.7176, 0.837], ["O", "2i", 0.1715, 0.4477, 0.3077], ["O", "2i", 0.3213, 0.4516, 0.8998], ["O", "2i", 0.3607, 0.2324, 1], ["N", "2i", 0.1134, 0.5179, 0.7059], ["F", "2i", 0.0777, 0.1713, 0.4862], ["F", "2i", 0.3991, 0.6069, 0.5896]], "relaxed_in": "r²SCAN+rVV10", "before_relaxation": {"source": "a measured one from the Crystallography Open Database", "space_group": "P-1", "cell": {"a": 8.033, "b": 8.778, "c": 10.528, "alpha": 90.28, "beta": 106.6, "gamma": 102.27}, "sites": [["C", "2i", 0.0026, 0.4116, 0.252], ["C", "2i", 0.0253, 0.2084, 0.1142], ["C", "2i", 0.0449, 0.3837, 0.6163], ["C", "2i", 0.1528, 0.3001, 0.5898], ["C", "2i", 0.3007, 0.0574, 0.7503], ["C", "2i", 0.3023, 0.5426, 0.7862], ["C", "2i", 0.3334, 0.8534, 0.2711], ["C", "2i", 0.3511, 0.3298, 0.6542], ["C", "2i", 0.3576, 0.3004, 0.8974], ["C", "2i", 0.3605, 0.9682, 0.6526], ["C", "2i", 0.3933, 0.7616, 0.173], ["C", "2i", 0.402, 0.2327, 0.7785], ["C", "2i", 0.4147, 0.5036, 0.7006], ["C", "2i", 0.4392, 0.0245, 0.2974], ["H", "2i", 0.0518, 0.8768, 0.9538], ["H", "2i", 0.0859, 0.6456, 0.4302], ["H", "2i", 0.0982, 0.1619, 0.1911], ["H", "2i", 0.1062, 0.2818, 0.0738], ["H", "2i", 0.1703, 0.0528, 0.7125], ["H", "2i", 0.2038, 0.8517, 0.2328], ["H", "2i", 0.2945, 0.8564, 0.6415], ["H", "2i", 0.3223, 0.0057, 0.8361], ["H", "2i", 0.3268, 0.65, 0.1633], ["H", "2i", 0.3328, 0.0155, 0.5649], ["H", "2i", 0.3456, 0.6551, 0.8195], ["H", "2i", 0.3527, 0.8021, 0.3571], ["H", "2i", 0.3645, 0.8078, 0.0849], ["H", "2i", 0.403, 0.078, 0.366], ["H", "2i", 0.4108, 0.3052, 0.5878], ["H", "2i", 0.4124, 0.0787, 0.2131], ["H", "2i", 0.4567, 0.4737, 0.2462], ["O", "2i", 0.0859, 0.7069, 0.8403], ["O", "2i", 0.1628, 0.45, 0.2989], ["O", "2i", 0.3219, 0.4456, 0.8995], ["O", "2i", 0.3597, 0.2304, 0.997], ["N", "2i", 0.1159, 0.5149, 0.7109], ["F", "2i", 0.0832, 0.1791, 0.4939], ["F", "2i", 0.3914, 0.5971, 0.5919]]}}, "measured": ["Measured at 250 K: a = 8.033 Å, b = 8.778 Å, c = 10.528 Å, α = 90.28°, β = 106.60° and γ = 102.27° (Rudler et al., Chemical communications (Cambridge, England), 2008; COD 7103338). The relaxed volume is 8.5% smaller. In the measured cell, the relaxed fractional coordinates put every atom but H within 0.11 Å of its measured place, and every H within 0.26 Å. A measured place of H is often rough, above all where it was found with X-rays, which hardly see H and put it too near the atom that it is bonded to."], "notes_on_the_results": {"notes": ["Its volume ends 9% smaller than in the measured structure from which it began. The calculation leaves out thermal and zero-point expansion.", "The strongest bonds, judged by their lengths, form separate C₁₄H₁₇O₄NF₂ groups, and the shortest contact between those is H–H at 2.14 Å. Between atoms other than H it is O–O at 2.87 Å.", "No moments survive from a start with parallel spins.", "The band gap is indirect, from the zone-boundary point k = (0.5, 0, 0) to the zone-boundary point k = (0, 0.5, −0.5). The least direct gap lies at the zone-boundary point k = (0, 0, 0.5). Here k is in the reciprocal axes of the conventional cell."]}, "run_times": {"relaxation_and_ground_state": ["The learned potential PET-MAD, first guess at the structure, which DFT may not use (76 atoms): 48 s on 4 vCPUs (Intel Xeon).", "r²SCAN+rVV10 single point (76 atoms, 18 k-points, spin-polarised): 12 s on 16 vCPUs (AMD EPYC).", "r²SCAN+rVV10 relaxation, 2 runs (76 atoms): 21 s (75 k-points, 2 steps) and 63 s (18 k-points, 15 steps) on 16 vCPUs.", "r²SCAN+rVV10 single point with band energies, 2 runs (76 atoms, 18 k-points): 11 s (bands at 37 k-points) and 49 s (bands at 78 k-points) on 16 vCPUs.", "Together these used 45 vCPU-minutes."]}}